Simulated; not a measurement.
{"material": "amorphous Si₃N₄", "defect": "Cd in place of Si", "method": "These results are calculated by density functional theory, in the hybrid HSE06 unless a key names another functional. The film is modelled by 6 periodic cells, with no surface, which were chosen from 32 for a low energy, a wide gap and few dangling bonds. First learned NEP potentials quenched them from the melt at about 20 K/ps and a chosen density, with springs against gas molecules, and the learned PET-MAD-S 1.6 annealed those. r²SCAN then aged each by keeping whichever of over 100 local disturbances lowered it, and r²SCAN+rVV10 relaxed it to zero stress. Plain r²SCAN then relaxed its atoms once more. Each site is a random Si atom of a cell. The film only relaxes about the defect, and isn't melted or annealed with it, so an impurity that was there during growth may be bonded otherwise. Our plane-wave PAW DFT code relaxed each charge at fixed volume and spin, first in r²SCAN (500 eV) from distorted starts and from the neighbouring charges' structures, and then in HSE06 (450 eV) from the best of those, at Γ. Spin–orbit coupling and zero-point motion are left out. Charged cells have Kumagai and Oba's correction, and vertical levels that of Gake et al., both in our own code, with the film's dielectric constants from perturbation theory in r²SCAN, at Γ in one to three of its cells. A carrier that is trapped away from the defect gets a point charge of its own, even in a neutral cell. Where such a neutral has one pair and no spin, the defect's point charge is shifted by the dipole of the ions' moves. With a distant carrier the correction is rough, and can be off by more than the error stated below.", "known_error": "In our tests, mostly on vacancies, H and main-group guests in oxides and nitrides, a site's thermodynamic level in HSE06 moved by 0.05 eV in VASP at the same structures (root mean square), by 0.2 in a cell four times as large, and by 0.2 with 60% more starts, which moved a mean of six sites by 0.1. Most hardly moved, and a few by 1 eV or more. Those starts moved HSE06's vertical levels by 0.4 eV, and formation energies in both HSE06 and r²SCAN by 0.2, apart from two sites in Si₃N₄. Where we compared them, HSE06's gaps of such cells lay from about 1.5 eV under measured ones (SiO₂ and AlN) to about 1 over (Nb₂O₅), so whether a level near an edge is in a real film's gap isn't settled.", "check_against_measurements": "We found no measured level of an identified defect in an amorphous nitride. In HSE06, eleven vertical levels in amorphous oxides were 0.9 eV from measured absorption, photoemission and detrapping energies (root mean square), which misses our bar of 0.6, though an absorption also has the attraction that these leave out. The error in a change was 1.2 eV, against 2.1 for predicting none. HSE06's thermodynamic levels in two silicate glasses failed against redox potentials in melts: under 80% of pairs were in order, and changes were worse than predicting none. A melt compensates each charge and these cells don't, and the errors follow the defect's charge, by about 1 eV for each unit.", "definitions": "A level is the Fermi level at which two relaxed charges are equal in energy, whatever barrier lies between them. A vertical level keeps the atoms of its first charge, and has no attraction between electron and hole. Each method's edges are its own highest filled and lowest empty levels of the same cell with nothing added. They can be tail states, and they and the film's own traps can lie on the miscoordinated atoms that a fast quench leaves. U is the level at which a charge gains an electron less that at which it loses one. It is given only at sites where every carrier is on or beside the defect, and the spin on the Cd changes in both steps with no bond between anions made or broken, so its mean needn't be the difference of the mean levels. A carrier counts as spread if under about half of it lies in a sphere of 15 atoms' volume. So small a cell can't hold a shallow, hydrogen-like state. A state with no unpaired electron is spin-restricted. Each method has its own state of each charge, which is the lowest that it found before any correction, except that one with a spread carrier has to be 0.7 eV lower to count, and one with a carrier trapped elsewhere 0.5 eV. Charges that weren't tried can be lower, as the film itself can trap further carriers. A bond is any contact within 0.45 Å of the covalent radii's sum that no third atom bridges at over 80°. But two cations, or two anions, that have two N or O neighbours in common count as bonded only if they share a filled orbital near the gap. Formation energies have the Fermi level at the method's own valence edge, and exchange atoms with hcp Cd and Si. They leave out what the glass itself gained, where undoing the defect shows a gain. If the Cd held all the change, its formal valence would be the charge plus 4. An atom's spin or share is that in its Voronoi cell. Where a state lists contacts between the film's cations, two that have an N or O neighbour in common appear only if they share a filled orbital near the gap. A real bond can be missing from that list.", "charges_tried": ["0", "−1", "−2"], "site": "4 of 6", "place_angstrom": [2.38, 0.58, 3.5], "bonds_of_the_Si_that_was_there_in_r2scan": "N at 1.75, N at 1.75, N at 1.77, N at 1.79 Å", "the_host_cells_atoms_by_number_of_bonds_in_r2scan": {"N": {"2": 3, "3": 56, "4": 5}, "Si": {"4": 46, "5": 2}}, "structure_before_relaxing_made_from_the_r2scan_host": {"lattice_angstrom": [[10.895, -0.11, -0.23], [-0.111, 10.593, 0.037], [-0.231, 0.037, 10.568]], "positions_angstrom": {"N1": [8.18, 4.23, 0.93], "N2": [6.52, 0.1, 9.46], "N3": [7.82, 9.2, 4.79], "N4": [3.16, 2.53, 0.58], "N5": [0.16, 4.86, 8.09], "N6": [5.73, 0.32, 6.84], "N7": [5.23, 3.56, 2.25], "N8": [5.9, 0.13, 4.06], "N9": [1.57, 10.33, 7.78], "N10": [7.11, 6.58, 0.59], "N11": [5.29, 4.15, 7.15], "N12": [2.09, 9.65, 10.44], "N13": [7.27, 9.54, 2.02], "N14": [4.32, 7.58, 6.56], "N15": [3.23, 3.65, 5.17], "N16": [2.48, 4.24, 2.72], "N17": [7.47, 2.34, 8.16], "N18": [1.25, 0.19, 2.22], "N19": [9.86, 2.35, 6.88], "N20": [9.54, 6.27, 9.98], "N21": [8.59, 1.46, 0.4], "N22": [4.88, 6.47, 9.06], "N23": [1.02, 7.09, 6.51], "N24": [9.58, 3.28, 4.01], "N25": [4.81, 5.26, 4.49], "N26": [6.9, 1.74, 2.34], "N27": [1.92, 1.7, 6.45], "N28": [6.91, 8.38, 7.76], "N29": [8.71, 10.39, 7.96], "N30": [4.51, 9.2, 8.72], "N31": [4.66, 8.19, 0.63], "N32": [4.71, 6.1, 1.79], "N33": [8.92, 7.16, 2.11], "N34": [7.29, 5.13, 8.63], "N35": [2.18, 9.92, 4.8], "N36": [9.76, 3.53, 9.56], "N37": [10.87, 2.75, 1.55], "N38": [7.17, 5.26, 3.31], "N39": [8.37, 8.78, 10.25], "N40": [5.85, 2.62, 10.38], "N41": [7.79, 4.11, 5.99], "N42": [1.22, 1.8, 4.05], "N43": [1.27, 2.48, 8.97], "N44": [5.33, 8.03, 3.6], "N45": [9.33, 7.93, 6.5], "N46": [3.6, 4.05, 9.38], "N47": [-0.28, 8.82, 8.97], "N48": [2.66, 8.55, 2.48], "N49": [1.31, 4.8, 0.21], "N50": [10.42, 10.21, 5.78], "N51": [2.99, 6.85, 4.39], "N52": [9.47, 0.51, 3.03], "N53": [5.72, 2.46, 4.88], "N54": [2.82, 5.52, 7.28], "N55": [0.02, 5.5, 2.73], "N56": [2.38, 7.81, 8.79], "N57": [3.78, 1.49, 3.0], "N58": [8.13, 1.24, 5.53], "N59": [3.88, 1.31, 8.79], "N60": [9.49, 5.95, 4.81], "N61": [0.95, 4.51, 5.32], "N62": [0.29, 7.95, 4.06], "N63": [0.25, 8.2, 1.18], "N64": [6.75, 6.78, 5.57], "Si65": [7.53, 9.54, 8.91], "Si66": [2.08, 3.61, 10.06], "Si67": [6.29, 0.96, 5.51], "Si68": [5.5, 5.11, 2.94], "Si69": [5.27, 7.87, 7.98], "Si70": [10.62, 7.15, 2.35], "Si71": [8.03, 5.71, 1.96], "Si72": [4.94, 7.01, 5.02], "Si73": [5.34, 6.65, 0.23], "Si74": [1.35, 0.1, 6.06], "Si75": [7.65, 8.09, 6.18], "Si76": [7.79, 5.53, 4.99], "Si77": [4.2, 5.05, 8.19], "Si78": [5.13, 0.16, 8.33], "Si79": [10.46, 7.28, 5.35], "Si80": [6.63, 3.06, 1.33], "Si81": [-0.21, 3.17, 8.38], "Si82": [4.85, 3.74, 5.55], "Si83": [8.1, 0.59, 1.91], "Si84": [1.75, 2.88, 5.28], "Si85": [2.02, 8.28, 4.08], "Si86": [7.11, 1.65, 9.69], "Si87": [3.44, 8.7, 9.91], "Si88": [10.62, 5.05, 9.49], "Si89": [6.99, 3.97, 7.55], "Si90": [8.9, 2.9, 5.45], "Si91": [9.89, 9.35, 7.28], "Si92": [9.53, 2.9, 0.5], "Si93": [7.93, 5.56, 10.0], "Si94": [7.91, 8.21, 1.15], "Si95": [9.12, -0.08, 4.68], "Si96": [0.98, 4.37, 1.87], "Si97": [1.35, 9.15, 8.96], "Si98": [4.19, 7.75, 2.26], "Si99": [2.68, 7.22, 7.19], "Si100": [3.54, 2.98, 2.14], "Si101": [11.0, 1.32, 2.58], "Si102": [2.93, 5.1, 4.26], "Si103": [5.48, 1.63, 3.37], "Si104": [6.51, 9.3, 3.63], "Si105": [1.56, 9.36, 1.39], "Si106": [1.18, 5.39, 6.84], "Si107": [2.27, 1.35, 8.1], "Si108": [10.42, 4.69, 4.07], "Si109": [8.53, 1.32, 7.27], "Si110": [9.9, 7.98, 10.1], "Si111": [4.21, 2.55, 9.93], "Cd112": [2.38, 0.58, 3.5]}}, "gap_in_hse06_ev": 4.14, "gap_in_r2scan_ev": 3.26, "levels": [{"charges": "0/−1", "above_valence_edge_in_hse06_ev": 1.6, "below_conduction_edge_in_hse06_ev": 2.53, "above_valence_edge_in_r2scan_ev": 1.05, "notes_on_hse06": ["Here a carrier lies mainly on the film's atoms beyond the defect's first neighbours at charge 0 and −1, in a trap that the film has anyway or that the defect made."]}, {"charges": "−1/−2", "above_valence_edge_in_hse06_ev": 1.36, "below_conduction_edge_in_hse06_ev": 2.78, "above_valence_edge_in_r2scan_ev": 0.54, "notes_on_hse06": ["Here a carrier lies mainly on the film's atoms beyond the defect's first neighbours at charge −1, in a trap that the film has anyway or that the defect made."]}, {"charges": "0/−2", "above_valence_edge_in_hse06_ev": 1.48, "below_conduction_edge_in_hse06_ev": 2.66, "above_valence_edge_in_r2scan_ev": 0.79, "notes_on_hse06": ["Here a carrier lies mainly on the film's atoms beyond the defect's first neighbours at charge 0, in a trap that the film has anyway or that the defect made."]}], "states_in_hse06": [{"charge": "0", "unpaired_electrons": 0, "carriers": "some trapped elsewhere in the film", "lowest_of_the_charges_tried_at_fermi_levels": "below 1.48 eV", "formation_energy_in_r2scan_ev": 5.01, "correction_included_in_hse06_ev": 0.06, "bonds_of_the_added_Cd": "N at 2.02, N at 2.12, N at 2.45, N at 2.56 Å", "new_bonds_between_anions": ["N24–N42 at 1.49 Å"], "trapped_pairs": [{"what": "two holes, in a new bond", "mainly_on": [{"atom": "N24", "from_the_added_atom_angstrom": 5.1, "bonds": "N at 1.49, Si at 1.72, Si at 1.73 Å"}, {"atom": "N42", "from_the_added_atom_angstrom": 3.6, "bonds": "N at 1.49, Si at 1.76, Si at 1.78 Å"}]}], "other_minima": [{"uncorrected_energy_over_this_in_hse06_ev": 1.0, "unpaired_electrons": 2}, {"uncorrected_energy_over_this_in_hse06_ev": 1.12, "unpaired_electrons": 2}, {"uncorrected_energy_over_this_in_hse06_ev": 1.22, "unpaired_electrons": 2}, {"uncorrected_energy_over_this_in_hse06_ev": 1.79, "unpaired_electrons": 2}, {"uncorrected_energy_over_this_in_hse06_ev": 1.9, "unpaired_electrons": 2}, {"uncorrected_energy_over_this_in_hse06_ev": 2.24, "unpaired_electrons": 0}], "unpaired_electrons_tried_in_either_method": [0, 2], "starts": {"HSE06": 7, "r²SCAN": 32}, "largest_force_ev_per_angstrom": 0.027, "relaxed_positions_of_atoms_that_moved_over_0.15_angstrom": {"N7": [5.31, 3.74, 2.04], "N9": [1.44, 10.43, 7.93], "N18": [1.15, 0.24, 2.34], "N24": [10.03, 3.14, 4.18], "N26": [7.03, 1.87, 2.31], "N27": [1.94, 1.55, 6.29], "N35": [2.16, 9.47, 5.28], "N42": [0.32, 2.34, 4.31], "N43": [1.37, 2.6, 8.83], "N57": [4.07, 1.66, 2.83], "N61": [1.07, 4.63, 5.34], "Si74": [1.32, -0.09, 6.17], "Si85": [1.97, 8.15, 4.21], "Si90": [9.01, 2.84, 5.53], "Si100": [3.65, 3.04, 2.03], "Si103": [5.65, 1.73, 3.34], "Si105": [1.51, 9.46, 1.53], "Si108": [10.57, 4.78, 4.07], "Cd112": [3.12, 0.18, 3.8]}}, {"charge": "−1", "unpaired_electrons": 1, "carriers": "some trapped elsewhere in the film", "formation_energy_in_r2scan_ev": 6.06, "correction_included_in_hse06_ev": 0.14, "bonds_of_the_added_Cd": "N at 2.08, N at 2.28, N at 2.34, N at 2.42 Å", "atoms_with_most_spin": [{"atom": "N18", "spin": 0.84, "from_the_added_atom_angstrom": 4.3, "bonds": "Si at 1.71, Si at 1.73 Å"}], "other_minima": [{"uncorrected_energy_over_this_in_hse06_ev": 0.44, "unpaired_electrons": 1}, {"uncorrected_energy_over_this_in_hse06_ev": 0.95, "unpaired_electrons": 1, "carriers": "on or beside the defect"}], "unpaired_electrons_tried_in_either_method": [1], "starts": {"HSE06": 4, "r²SCAN": 14}, "largest_force_ev_per_angstrom": 0.009, "relaxed_positions_of_atoms_that_moved_over_0.15_angstrom": {"N2": [6.55, 0.11, 9.29], "N6": [5.45, 0.39, 6.67], "N8": [6.03, 0.24, 4.04], "N9": [0.99, 10.4, 8.04], "N18": [0.79, 0.11, 1.88], "N27": [1.99, 1.54, 6.4], "N35": [2.06, 9.57, 5.16], "N42": [1.04, 1.64, 4.21], "N45": [9.45, 8.1, 6.48], "N47": [-0.33, 8.61, 9.02], "N50": [10.35, 10.36, 5.66], "N57": [3.96, 1.54, 3.0], "N59": [3.76, 1.21, 8.78], "Si74": [1.16, 0.32, 5.43], "Si91": [10.21, 9.55, 7.31], "Si97": [1.24, 9.11, 9.09], "Si103": [5.59, 1.77, 3.31], "Si107": [2.07, 1.24, 8.08], "Cd112": [3.9, 0.1, 4.84]}}, {"charge": "−2", "unpaired_electrons": 0, "lowest_of_the_charges_tried_at_fermi_levels": "above 1.48 eV", "formation_energy_in_r2scan_ev": 6.6, "correction_included_in_hse06_ev": 0.46, "bonds_of_the_added_Cd": "N at 2.00, N at 2.18, N at 2.43, N at 2.43 Å", "other_minima": [{"uncorrected_energy_over_this_in_hse06_ev": 0.13, "unpaired_electrons": 0}, {"uncorrected_energy_over_this_in_hse06_ev": 0.17, "unpaired_electrons": 0}], "unpaired_electrons_tried_in_either_method": [0], "starts": {"HSE06": 3, "r²SCAN": 8}, "largest_force_ev_per_angstrom": 0.016, "relaxed_positions_of_atoms_that_moved_over_0.15_angstrom": {"N7": [5.33, 3.8, 1.99], "N9": [1.01, 10.37, 8.01], "N18": [1.03, 0.12, 2.03], "N26": [7.01, 1.86, 2.3], "N35": [2.11, 9.61, 5.11], "N42": [1.05, 1.64, 4.24], "N45": [9.44, 8.09, 6.48], "N47": [-0.34, 8.61, 9.01], "N50": [10.36, 10.36, 5.67], "N57": [4.12, 1.72, 2.78], "N59": [3.77, 1.2, 8.8], "N63": [0.26, 8.05, 1.19], "Si74": [1.2, 0.32, 5.5], "Si91": [10.2, 9.55, 7.31], "Si97": [1.25, 9.09, 9.07], "Si100": [3.68, 3.1, 2.01], "Si103": [5.66, 1.72, 3.35], "Si107": [2.08, 1.23, 8.09], "Cd112": [3.03, 0.17, 3.4]}}]}